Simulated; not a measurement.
{"material": "amorphous Si₅₆B₄₄ oxide", "family": "silicate glasses and oxynitrides", "design": {"base": "Si", "second": "B", "second_percent": 44, "third": null, "third_percent": 0, "fourth": null, "fourth_percent": 0, "nitrogen": 0}, "nominal_atomic_percent": {"B": 15.83, "O": 64.03, "Si": 20.14}, "method": "One cell of this glass, which learned potentials quenched from the melt and DFT then relaxed. One cell's values scatter about the glass's. Springs kept the hot anions from pairing. So fast a quench leaves more disorder than a real glass has, and the composition may really crystallise or unmix. VASP then calculated the cells in r²SCAN+rVV10 at one k-point, without spin. A cell counts as relaxed if no force is over 0.15 eV/Å. A learned potential proposes how the ions follow a strain or a field, and directions in which it slides are pinned. That can leave one cell's modulus a fifth too high. The moduli are Voigt's averages, an upper bound. Neighbours are counted within 1.32 times the cation's usual distance to its three nearest anions, and their means are over the cations. The mean bond length averages each kind of bond's median. The formation energy is from the elements' crystals and molecules, whose runs had their own cutoff and k-meshes, with no correction. The electrons' responses are plain r²SCAN's. The spectrum is of independent electrons on a finer mesh, with the empty bands raised by HSE06's shift. Tauc's line is fitted where α is 30,000 to 200,000 per cm, and no gap is given where it ends well below the cells' lowest transitions. The index is at 633 nm, from ε∞ in a finite field, with that spectrum's dispersion.", "check_against_measurements": {"summary": "Against measurements on dense films and bulk glasses of oxides and oxynitrides, this method's mean error, and its root-mean-square error in a change, were: density 1% low and 5% (45 cases); Young's modulus 18% low and 21% (29 cases); index 1% high and 3% (34 cases); dielectric constant κ 3% low and 37% (76 cases); Tauc gap 13% low and 23% (31 cases, and 1 with no value). Over amorphous materials of all sorts, they were 1% high and 2% for 50 bond lengths, and 1% high and 13% for 53 coordination numbers. No formation energy or thermal conductivity was compared.", "properties": {"density": {"bar": "met", "least_change_taken_as_resolved": "12%"}, "Young's modulus": {"bar": "missed, with an error in a change of 21% (23% among films), against a bar of 11% and 64% for predicting no change", "least_change_taken_as_resolved": "26%"}, "refractive index": {"bar": "missed, with an error in a change of 4.1% among films, against a bar of 3.5% and 19% for predicting no change", "least_change_taken_as_resolved": "7%"}, "dielectric constant κ": {"bar": "missed, with an error in a change of 37% (45% among films), against a bar of 15% and 90% for predicting no change", "least_change_taken_as_resolved": "57%"}, "Tauc gap": {"bar": "missed, with an error in a change of 23%, against a bar of 9% and 39% for predicting no change", "least_change_taken_as_resolved": "26%"}, "mean bond length": {"bar": "missed, with an error in a change of 2.7% among films, against a bar of 2% and 22% for predicting no change", "least_change_taken_as_resolved": "4%"}, "mean coordination number": {"bar": "missed, with an error in a change of 13% (15% among films), against a bar of 10% and 69% for predicting no change", "least_change_taken_as_resolved": "17%"}}}, "atoms_in_the_cell": {"B": 16, "O": 64, "Si": 20}, "density_g_per_cm3": 2.14, "youngs_modulus_gpa": 35.915, "mean_coordination": 3.556, "mean_bond_length_angstrom": 1.522, "formation_energy_ev_per_atom": -2.785, "static_dielectric_constant": 3.702, "refractive_index": 1.479, "tauc_gap_ev": 8.013, "bulk_modulus_gpa": 21.105, "shear_modulus_gpa": 14.763, "electronic_dielectric_constant": 2.166, "hse06_gap_between_levels_at_gamma_ev": 7.418, "failures": [], "structure_from_the_learned_potential": {"cubic_cell_side_angstrom": 11.142, "positions_angstrom": {"B": [[10.22, 5.785, 4.506], [2.71, 4.928, 1.1], [6.141, 4.051, 8.859], [3.318, 8.87, 3.686], [6.931, 2.13, 7.508], [5.03, 7.434, 9.894], [4.706, 9.176, 5.783], [9.517, 6.913, 2.277], [2.906, 8.975, 7.431], [4.544, 5.106, 10.646], [7.779, 5.123, 1.828], [1.455, 4.19, 10.208], [9.156, 3.14, 6.391], [11.016, 0.275, 4.257], [9.29, 1.989, 4.086], [4.333, 1.676, 4.136]], "O": [[3.866, 8.458, 6.616], [0.112, 5.026, 4.973], [0.752, 5.905, 7.325], [9.386, 8.639, 10.472], [9.813, 8.195, 1.925], [6.779, 6.905, 4.71], [0.235, 3.667, 9.887], [9.666, 2.699, 5.187], [10.253, 6.3, 3.251], [9.943, 4.006, 7.095], [3.688, 2.708, 4.742], [11.076, 1.211, 10.67], [3.881, 3.836, 7.102], [2.016, 8.127, 8.017], [7.499, 4.249, 0.808], [8.037, 2.096, 3.532], [0.079, 9.969, 0.642], [9.774, 2.934, 1.02], [5.63, 4.525, 5.166], [2.67, 1.713, 8.327], [10.461, 10.619, 5.24], [6.484, 0.888, 7.177], [6.15, 10.366, 0.154], [2.444, 4.167, 9.259], [10.424, 8.073, 7.962], [2.837, 7.601, 3.804], [7.225, 4.899, 3.054], [4.244, 6.414, 10.326], [1.867, 10.865, 9.998], [0.264, 6.891, 9.757], [3.125, 5.24, 4.934], [5.643, 1.448, 4.455], [8.803, 8.564, 5.073], [6.831, 4.993, 8.161], [6.292, 7.24, 9.426], [4.548, 8.71, 10.0], [3.653, 0.938, 3.226], [9.166, 6.019, 5.362], [3.965, 4.623, 0.646], [4.333, 9.365, 4.483], [7.872, 11.016, 4.72], [4.876, 6.073, 3.162], [7.973, 2.684, 6.845], [2.467, 5.416, 2.345], [5.391, 4.304, 9.967], [7.332, 1.585, 0.598], [8.558, 6.222, 1.575], [6.579, 0.034, 2.507], [2.867, 10.33, 7.629], [8.875, 2.757, 9.983], [1.194, 0.161, 3.966], [5.883, 9.691, 6.223], [1.616, 4.661, 0.327], [7.61, 7.276, 7.127], [8.415, 10.226, 7.04], [8.758, 6.408, 9.304], [6.551, 9.959, 8.786], [6.215, 2.751, 8.484], [1.338, 3.444, 6.851], [4.392, 0.148, 9.559], [1.823, 0.602, 1.371], [2.773, 9.673, 2.733], [8.658, 10.454, 1.046], [10.227, 1.143, 3.548]], "Si": [[0.931, 0.089, 0.114], [4.098, 4.071, 5.51], [6.998, 0.863, 3.809], [7.358, 6.471, 8.503], [2.57, 3.265, 7.892], [3.298, 6.085, 3.556], [10.387, 2.657, 10.647], [5.41, 10.091, 9.908], [2.925, 0.217, 8.883], [9.753, 9.31, 0.751], [2.345, 0.094, 2.819], [0.23, 4.588, 6.547], [6.145, 5.584, 4.034], [0.702, 7.249, 8.191], [8.098, 7.213, 5.594], [6.827, 10.47, 7.296], [9.903, 7.53, 9.447], [8.942, 10.11, 5.512], [7.211, 0.031, 1.036], [8.238, 2.888, 0.376]]}}, "structure_relaxed_by_dft": {"cubic_cell_side_angstrom": 11.092, "positions_angstrom": {"B": [[10.191, 5.755, 4.47], [2.647, 4.904, 1.115], [6.066, 4.012, 8.786], [3.327, 8.855, 3.659], [6.89, 2.084, 7.449], [4.967, 7.376, 9.811], [4.739, 9.092, 5.76], [9.47, 6.853, 2.226], [2.947, 8.905, 7.429], [4.454, 5.058, 10.553], [7.71, 5.091, 1.781], [1.369, 4.187, 10.182], [9.109, 3.125, 6.336], [11.025, 0.308, 4.248], [9.274, 2.01, 3.997], [4.346, 1.72, 4.133]], "O": [[3.902, 8.384, 6.608], [0.134, 4.991, 4.933], [0.782, 5.863, 7.286], [9.361, 8.604, 10.406], [9.751, 8.149, 1.902], [6.775, 6.908, 4.677], [0.14, 3.687, 9.851], [9.585, 2.754, 5.096], [10.19, 6.236, 3.204], [9.9, 3.983, 7.053], [3.689, 2.724, 4.776], [11.012, 1.227, 10.637], [3.867, 3.881, 7.122], [2.05, 8.069, 8.02], [7.372, 4.209, 0.78], [8.031, 2.076, 3.401], [0.09, 9.934, 0.651], [9.643, 2.915, 1.023], [5.617, 4.548, 5.168], [2.693, 1.708, 8.29], [10.462, 10.612, 5.237], [6.439, 0.838, 7.132], [6.108, 10.218, 0.198], [2.372, 4.147, 9.243], [10.399, 8.013, 7.92], [2.801, 7.601, 3.771], [7.179, 4.896, 3.025], [4.151, 6.356, 10.184], [1.861, 10.834, 9.954], [0.279, 6.829, 9.726], [3.108, 5.261, 4.952], [5.662, 1.5, 4.442], [8.786, 8.564, 5.057], [6.773, 4.965, 8.114], [6.259, 7.184, 9.42], [4.488, 8.656, 9.902], [3.679, 1.002, 3.195], [9.162, 6.025, 5.351], [3.896, 4.619, 0.631], [4.348, 9.313, 4.468], [7.89, 11.042, 4.753], [4.84, 6.074, 3.156], [7.961, 2.605, 6.806], [2.429, 5.382, 2.369], [5.295, 4.237, 9.887], [7.202, 1.536, 0.596], [8.519, 6.162, 1.509], [6.561, 11.059, 2.548], [2.91, 10.265, 7.615], [8.756, 2.697, 9.931], [1.258, 0.196, 3.976], [5.935, 9.575, 6.189], [1.536, 4.635, 0.361], [7.581, 7.257, 7.11], [8.431, 10.185, 7.052], [8.723, 6.348, 9.271], [6.541, 9.892, 8.772], [6.146, 2.718, 8.393], [1.336, 3.399, 6.816], [4.398, 0.158, 9.554], [1.823, 0.645, 1.365], [2.812, 9.676, 2.701], [8.623, 10.419, 1.035], [10.24, 1.163, 3.518]], "Si": [[0.928, 0.111, 0.121], [4.088, 4.1, 5.528], [6.995, 0.873, 3.796], [7.32, 6.432, 8.475], [2.557, 3.259, 7.877], [3.261, 6.08, 3.557], [10.27, 2.645, 10.601], [5.385, 10.018, 9.879], [2.941, 0.219, 8.855], [9.715, 9.273, 0.74], [2.379, 0.144, 2.803], [0.242, 4.555, 6.507], [6.12, 5.591, 4.015], [0.733, 7.196, 8.165], [8.085, 7.209, 5.577], [6.829, 10.388, 7.278], [9.871, 7.469, 9.404], [8.949, 10.1, 5.519], [7.148, 11.077, 1.057], [8.11, 2.84, 0.371]]}}, "run_times": ["melt and quench on the learned potential PET-MAD-S 1.6, 5 runs (100 to 103 atoms): 2,860 to 8,639 s each on 4 vCPUs (AMD EPYC, Intel Xeon).", "r²SCAN+rVV10 relaxation in VASP, 6 runs (100 to 103 atoms): 281 to 1,478 s each on 16 vCPUs (AMD EPYC, Intel Xeon).", "r²SCAN response to a field in VASP, 4 runs (100 to 103 atoms): 679 to 1,328 s each on 16 vCPUs (AMD EPYC, Intel Xeon).", "r²SCAN response to a field in VASP (again, by damped steps, as the Born charges had missed their sum rule), 4 runs (100 to 103 atoms): 1,005 to 2,899 s each on 16 vCPUs (AMD EPYC, Intel Xeon).", "r²SCAN+rVV10 force constants in VASP, 4 runs (100 to 103 atoms): 400 to 661 s each on 16 vCPUs (AMD EPYC, Intel Xeon).", "r²SCAN+rVV10 elastic constants in VASP, 6 runs (100 to 103 atoms): 625 to 2,068 s each on 16 vCPUs (AMD EPYC, Intel Xeon).", "HSE06 levels in VASP, 4 runs (100 to 103 atoms): 73 to 115 s each on 16 vCPUs (AMD EPYC, Intel Xeon).", "r²SCAN optical spectrum in VASP, 4 runs (100 to 103 atoms): 391 to 436 s each on 16 vCPUs (Intel Xeon).", "melt and quench on the learned potential PET-MAD-S 1.6 (with VASP's single points, to correct its pressure) (100 atoms): 4,108 s on 4 vCPUs (AMD EPYC)."]}